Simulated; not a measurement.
{"formula": "Sr3Al2MoO9", "space_group": "P-3m1", "property": "Seebeck coefficient against doping and temperature", "of": {"carriers": "holes"}, "method": {"name": "Boltzmann equation at a constant relaxation time, on r²SCAN's bands with spin–orbit coupling", "program": "The DFT code and BoltzTraP2 26.3.1", "known_error": "In our only tests with gaps over 1 eV in r²SCAN, on three oxides and TiCoSb, whose gaps reach 2.2 eV, it fell short of all 14 measured coefficients, typically by a third."}, "notes": ["BoltzTraP2 interpolated the bands from 188 k-points that symmetry leaves distinct, and misses further points near the edges by about 1 meV.", "Each mass is that of one parabolic band with as many holes and the same conductivity or Seebeck coefficient.", "The values without an axis are for grains of all orientations side by side.", "While one sign of carrier conducts, the coefficient depends on how the relaxation time changes with energy, and not on its length. The second set of values has scattering in proportion to the density of states, which in doped crystals missed measurements by more, nearly always falling short, and sometimes had the wrong sign.", "Doping only moves the Fermi level in the static crystal's bands, which is crude at 10²¹ per cm³. Phonon drag and polarons are left out, and whether the crystal can be so doped or so heated isn't calculated.", "The remaining notes are on the crystal's structure and ground state.", "The gap in r²SCAN is typically 20 to 30% too narrow, by our tests."], "caution": "Some of these results are doubtful; see the notes after them.", "values": {"net_doping_per_cm3": [1e+18, 1e+19, 1e+20, 1e+21], "seebeck_coefficient_microvolt_per_K": {"300 K": [598, 402, 227, 127], "600 K": [765, 568, 374, 205], "900 K": [830, 632, 435, 246]}, "seebeck_coefficient_with_scattering_by_density_of_states_microvolt_per_K": {"300 K": [494, 298, 118, 31], "600 K": [632, 434, 244, 108], "900 K": [732, 534, 340, 180]}, "seebeck_coefficient_by_axis_microvolt_per_K": {"a": {"300 K": [596, 400, 225, 126], "600 K": [766, 568, 375, 208], "900 K": [832, 635, 438, 248]}, "c": {"300 K": [614, 419, 248, 136], "600 K": [759, 561, 366, 181], "900 K": [800, 604, 406, 211]}}, "conductivity_over_relaxation_time_1e18_per_ohm_m_s": {"300 K": [0.018, 0.17, 1.6, 13], "600 K": [0.014, 0.14, 1.4, 13], "900 K": [0.012, 0.12, 1.2, 12]}, "conductivity_over_relaxation_time_by_axis_1e18_per_ohm_m_s": {"a": {"300 K": [0.024, 0.24, 2.2, 18], "600 K": [0.019, 0.19, 1.8, 17], "900 K": [0.017, 0.17, 1.7, 16]}, "c": {"300 K": [0.0043, 0.043, 0.41, 4.2], "600 K": [0.0037, 0.037, 0.37, 3.5], "900 K": [0.003, 0.03, 0.3, 2.8]}}, "undoped_seebeck_coefficient_microvolt_per_K": {"900 K": 36}, "undoped_seebeck_coefficient_with_scattering_by_density_of_states_microvolt_per_K": {"900 K": 192}, "undoped_seebeck_coefficient_by_axis_microvolt_per_K": {"a": {"900 K": 69}, "c": {"900 K": -232}}, "undoped_conductivity_over_relaxation_time_1e18_per_ohm_m_s": {"900 K": 0.00051}, "undoped_conductivity_over_relaxation_time_by_axis_1e18_per_ohm_m_s": {"a": {"900 K": 0.00069}, "c": {"900 K": 0.00017}}, "undoped_carriers_of_each_sign_per_cm3": {"900 K": 2.2e+16}, "fermi_level_below_the_valence_band_top_eV": {"300 K": [-0.11, -0.05, 0.02, 0.12], "600 K": [-0.3, -0.18, -0.06, 0.08], "900 K": [-0.52, -0.34, -0.16, 0.03]}, "conductivity_mass_in_electron_masses": {"300 K": [1.6, 1.6, 1.7, 2.1], "600 K": [2.1, 2.1, 2.1, 2.2], "900 K": [2.3, 2.3, 2.3, 2.4]}, "seebeck_mass_in_electron_masses": {"300 K": [2.2, 2.3, 2.6, 4.9], "600 K": [4.1, 4.1, 4.3, 5.0], "900 K": [4.5, 4.5, 4.6, 4.7]}, "highest_power_factor_over_relaxation_time_1e10_W_per_m_K2_s": {"300 K": 22, "600 K": 53, "900 K": 71}, "doping_at_that_power_factor_per_cm3": {"300 K": 1e+21, "600 K": 1e+21, "900 K": 1e+21}, "seebeck_coefficient_at_that_power_factor_microvolt_per_K": {"300 K": 127, "600 K": 205, "900 K": 246}, "gap_of_these_bands_eV": 1.66}, "structure": {"cell": {"a": 5.422, "c": 6.67}, "sites": [["Sr", "1a", 0, 0, 0], ["Sr", "2d", "1/3", "2/3", 0.3167], ["Al", "2d", "1/3", "2/3", 0.8526], ["Mo", "1b", 0, 0, 0.5], ["O", "3e", 0.5, 0, 0], ["O", "6i", 0.167, 0.833, 0.6651]], "relaxed_in": "r²SCAN", "starting_structure": "a calculated one from the Alexandria database"}, "ground_state": {"method": "r²SCAN", "program": "dft", "energy_above_hull_meV_per_atom": 2, "magnetic_order": "none"}, "notes_on_the_results": {"notes": ["The bands have a gap of 1.66 eV, against a gap of 1.68 eV without spin–orbit coupling.", "Within 0.3 eV of their top, the valence bands have maxima at A (one valley), at A (one valley, 0.10 eV lower) and at A (one valley, 0.12 eV lower). Valleys with a barrier of under 15 meV between them count as one.", "The undoped values hang on the gap, and the coefficient above all on the assumption that electrons and holes have the same relaxation time. At 900 K they hold only for a perfect crystal, since a real one's defects can outnumber so few carriers. At 900 K the coefficient can be tens of μV/K off, since the sums count no state over 18 kT from the Fermi level. At 300 and 600 K the gap is too wide for the sums to give them.", "The highest power factor is sought among the dopings of 10¹⁷ to 10²¹ per cm³ that give the coefficient the carriers' own sign, and leave the Fermi level within 0.5 eV of the gap. At 300, 600 and 900 K it is still rising at one of those limits."]}, "run_times": {"this_property": ["r²SCAN+SOC single point with band energies, 2 runs (15 atoms, 72 k-points): 6 s (bands at 38 k-points) and 37 s (bands at 182 k-points) on 16 vCPUs (AMD EPYC).", "BoltzTraP2, band interpolation and Boltzmann transport (15 atoms, 9 bands, 188 irreducible k-points): 5 s on 4 vCPUs (AMD EPYC).", "BoltzTraP2, band interpolation and search for valleys (15 atoms, 9 bands, 188 irreducible k-points): 3 s on 4 vCPUs (AMD EPYC).", "Together these used 12 vCPU-minutes."]}}